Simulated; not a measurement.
{"formula": "RbVI3", "space_group": "P6_3cm", "property": "refractive index and optical absorption", "method": {"name": "r²SCAN+U+rVV10 by independent particles, moved to HSE06's gap, without excitons, local fields, phonons or spin–orbit coupling", "program": "dft", "known_error": "We have no test on magnets, and in our tests on 54 other crystals with direct gaps over 1.2 eV, it missed the refractive index measured below the gap by 3% on average."}, "notes": ["In a magnet one shift for all transitions is crude, and those within an ion's own shell, which colour many such crystals, are missing. Its magnetic order, with its orbitals, has less symmetry than the given structure, and so adds to any difference between polarisations. Domains, or warmth, would average that part out. If p, d or f levels of I form a band edge, spin–orbit coupling mixes them, which can brighten a weak or forbidden transition, though not one that parity forbids.", "The onsets share the error of HSE06's gap. In our tests on 44 magnetic insulators of 3d metals, HSE06 missed the measured gap, mostly an edge of absorption, by 0.7 eV on average, and was usually too wide.", "Coordinates of k are in the reciprocal axes of the conventional cell.", "The remaining notes are on the crystal's structure and ground state.", "In our tests on five chlorides and bromides, the gap in r²SCAN with a U was up to 1.5 eV too narrow.", "r²SCAN+U+rVV10 can choose the wrong magnetic order, or give one to a crystal that really has none."], "caution": "The crystal's structure or ground state is in some doubt; see the notes after the results.", "structure": {"cell": {"a": 13.767, "c": 6.86}, "sites": [["Rb", "6c", 0.3374, 0, 0], ["V", "2a", 0, 0, 0.1623], ["V", "4b", "1/3", "2/3", 0.3033], ["I", "6c", 0.166, 0, 0.411], ["I", "12d", 0.1683, 0.4995, 0.5541]], "relaxed_in": "r²SCAN+U+rVV10 (U = 1 eV on V)", "starting_structure": "a measured one from the Crystallography Open Database"}, "values": {"refractive_index_at_long_wavelengths": 1.96, "electronic_permittivity": 3.85, "refractive_index_at_589_nm": 2.02, "refractive_index_at_589_nm_by_polarisation": {"across c": 2.01, "along c": 2.05}, "birefringence_at_long_wavelengths": 0.034, "birefringence_at_589_nm": 0.04, "abbe_number": 23, "onset_of_direct_absorption_at_1_per_μm_eV": 3.85, "onset_above_band_gap_eV": 0.12, "onset_of_direct_absorption_at_10_per_μm_eV": 4.71, "direct_absorption_at_589_nm_per_μm": 0, "efficiency_of_an_ideal_solar_cell_0.5_μm_thick_by_direct_absorption_percent": 0.2}, "ground_state": {"method": "r²SCAN+U+rVV10", "program": "dft", "energy_above_hull_meV_per_atom": 2, "magnetic_order": "antiferromagnetic"}, "notes_on_the_results": {"notes": ["Every transition is moved up by 0.90 eV, which makes the least direct gap 3.80 eV, as in HSE06. The band gap in HSE06 is 3.73 eV, and without phonons nothing is absorbed between the two.", "The transition across r²SCAN+U+rVV10's least direct gap, at a point near k = (0.22, 0, 0.44), is weak: its Kane energy 2|p|²/m is 0.01 eV, as a mean over polarisations (0.02 across c and 0.00 along c). The first transition at that point whose mean Kane energy is 1 eV or more lies 1.14 eV higher.", "The polarisations' onsets lie close together: their spread, from where one reaches 1 per μm to where all do, is 0.04 eV.", "Up to 11 eV, the mean ε₂, smoothed by 0.1 eV, has peaks of 0.39 at 4.1 eV, 2.3 at 5.3 eV, 4.7 at 6.3 eV and 6.5 at 8.5 eV.", "The remaining notes are on the crystal's structure and ground state.", "In its magnetic order, a distortion shifts atoms by up to 0.02 Å, which is averaged out in the structure that is given."]}, "run_times": {"this_property": ["HSE06 single point with band energies (30 atoms, 9 k-points, bands at 3 k-points, spin-polarised): 3.1 min on 32 vCPUs (AMD EPYC).", "r²SCAN+U+rVV10 single point with independent-particle optics (30 atoms, 96 k-points, 438 bands, k·p interpolation between the k-points, spin-polarised): 6.7 min on 16 vCPUs (AMD EPYC).", "r²SCAN+U+rVV10 single point with independent-particle optics (30 atoms, 96 k-points, 1 k-point for the optics, 104 empty bands, spin-polarised): 11 min on 16 vCPUs (AMD EPYC).", "Together these used 6.4 vCPU-hours."]}}